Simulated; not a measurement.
{"formula": "ScNiCuSn", "space_group": "F-43m", "property": "relaxed structure and formation energy", "method": {"name": "r²SCAN", "program": "dft", "known_error": "On alloys and other crystals with few anions or none in our tests, it missed measured formation enthalpies by 0.05 eV per atom and volumes by 1.5% on average. Its competing phases and elements may have used any of our builds. Put on one zero, their energies agreed within 0.13 meV per atom in nine of ten, but about one magnetic run in fifty ended in another state."}, "notes": ["A learned potential took the relaxation's first steps, and DFT finished it. No distortion of lower symmetry was looked for, except any that an order of spins or orbitals brings, so the crystal may be unstable against one.", "The values with spin–orbit coupling rest on a further run, with no atom moved. All the others leave it out.", "The hull is built from a list of measured and predicted phases of these elements, in the same method. Most of those were relaxed by a learned potential and then loosely by DFT, which in a few left the potential's cell as it was.", "In our tests the cohesive energies of 22 transition metals missed by 0.4 eV per atom on average, and a compound carries its elements' errors in proportion.", "The states at the Fermi level are averaged over about 0.1 eV.", "The formation energy is relative to hcp Sc (ferromagnetic in r²SCAN, unlike the real metal; the moments lower that metal by about 40 meV per Sc atom), ferromagnetic fcc Ni, fcc Cu and grey Sn.", "Our list of phases has no other structure of this formula, so none was compared.", "r²SCAN puts grey tin, the reference for Sn, about 0.1 eV per atom too far below white tin, the metal (against the real difference in Mehl et al., arXiv:2010.07168). So a metal's formation energy can be about 0.1 eV too high for each Sn atom, as our fit to measured intermetallics also finds, with a wide scatter. That changes its energy above the hull only where elemental Sn is a competing phase."], "structure": {"cell": {"a": 6.281}, "sites": [["Sc", "4a", 0, 0, 0], ["Ni", "4c", 0.25, 0.25, 0.25], ["Cu", "4d", 0.75, 0.75, 0.75], ["Sn", "4b", 0.5, 0.5, 0.5]], "relaxed_in": "r²SCAN", "before_relaxation": {"source": "a calculated one from the Open Quantum Materials Database", "space_group": "F-43m", "cell": {"a": 6.323}, "sites": [["Sc", "4a", 0, 0, 0], ["Ni", "4c", 0.25, 0.25, 0.25], ["Cu", "4d", 0.75, 0.75, 0.75], ["Sn", "4b", 0.5, 0.5, 0.5]]}}, "values": {"formation_energy_eV_per_atom": -0.451, "energy_above_hull_meV_per_atom": 59, "cohesive_energy_eV_per_atom": 4.41, "band_gap_eV": 0.0, "states_at_fermi_level_per_eV_per_atom": 0.38, "unenhanced_sommerfeld_coefficient_mJ_per_K2_per_mol_of_atoms": 0.89, "density_g_per_cm3": 7.66, "volume_Å3_per_atom": 15.49, "magnetic_order": "none", "formation_energy_with_spin_orbit_eV_per_atom": -0.45, "band_gap_with_spin_orbit_eV": 0.0, "states_at_fermi_level_with_spin_orbit_per_eV_per_atom": 0.38, "dimensions_of_bonding": 3, "is_polar": false, "nearest_neighbours_Å": {"Ni–Sn": 2.72, "Sc–Cu": 2.72, "Sc–Ni": 2.72}, "neighbours": {"Sc": "4 Ni at 2.72 Å, 4 Cu at 2.72 Å and 6 Sn at 3.14 Å", "Ni": "4 Sc at 2.72 Å, 4 Sn at 2.72 Å and 6 Cu at 3.14 Å", "Cu": "4 Sc at 2.72 Å, 4 Sn at 2.72 Å and 6 Ni at 3.14 Å", "Sn": "4 Ni at 2.72 Å, 4 Cu at 2.72 Å and 6 Sc at 3.14 Å"}, "lowest_mixture_of_other_formulas": [{"formula": "Sc3Ni4Sn3", "space_group": "P3m1", "share_of_atoms": 0.625, "formation_energy_eV_per_atom": -0.634, "structure_is_from": "our own calculations"}, {"formula": "ScCuSn", "space_group": "F-43m", "share_of_atoms": 0.188, "formation_energy_eV_per_atom": -0.607, "structure_is_by_analogy": true}, {"formula": "Cu", "share_of_atoms": 0.188}], "energy_above_that_mixture_meV_per_atom": 59}, "notes_on_the_results": {"notes": ["No lower state came from starting with parallel or opposed spins."]}, "run_times": {"relaxation_and_ground_state": ["The learned potential PET-OMat, first guess at the structure, which DFT may not use (4 atoms): 8 s on 4 vCPUs (AMD EPYC).", "r²SCAN single point, 7 runs: from 5 s (4 atoms, 8×8×8 k-mesh, light settings) to 18 s (8 atoms, 256 k-points, spin-polarised, light settings) on 4 vCPUs (AMD EPYC), summing to 68 s.", "r²SCAN relaxation, 2 runs (4 atoms, 4 steps): 9 s (9×9×9 k-mesh) and 16 s (15×15×15 k-mesh) on 4 vCPUs (AMD EPYC).", "r²SCAN single point with band energies (4 atoms, 9×9×9 k-mesh, bands at 132 k-points): 9 s on 4 vCPUs (AMD EPYC).", "r²SCAN single point with density of states (4 atoms, 13×13×13 k-mesh): 10 s on 4 vCPUs (AMD EPYC).", "r²SCAN+SOC single point with density of states (4 atoms, 13×13×13 k-mesh): 10 s on 16 vCPUs (AMD EPYC).", "Together these used 11 vCPU-minutes."]}}